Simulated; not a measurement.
{"step": "Mo(H2O)N* → MoN* + H2O*", "face": "β-Mo₂N(001)", "about": "Part of a network of reactions for the thermal atomic layer deposition of Mo2N on itself. The slab was cut from the crystal at rev-vdW-DF2's lattice (a = 4.244, c = 7.987 Å), and is 10.3 Å thick, with its lowest 67% of atoms held and Mo and N outermost. In rev-vdW-DF2 it had the lowest surface energy of 12 endings with the film's own formula, of 8 low-index faces that aren't polar, each in its smallest cell. In rev-vdW-DF2's tests of this slab with Cl, CO and an adatom, a finer k-mesh than the energies' moved an energy of adsorption by up to 0.03 eV (1.3%), a wider cell (where the site was the same) by 0.01 eV (0.4%), and more held layers by 0.01 eV (0.6%), where the percentages are of those energies' mean size. In rev-vdW-DF2 3.5% of the bulk crystal's phonon modes are imaginary, down to 125i cm⁻¹, so it may distort, though this slab didn't. By that functional's static energies this ending would take up more N wherever the film is stable, so a lone fragment here binds to a face that would probably be partly covered. Vibrations are taken on a rigid slab, so by the reduced mass the stretch of a bond to one of its N, other than H's, can be a quarter or more too low. The film is taken to be this form of the crystal, though it may grow in another, or be amorphous.", "method": "Plane-wave PAW DFT in our DFT code. rev-vdW-DF2 made the structures and vibrations, from starts that learned potentials proposed, and r²SCAN+rVV10, optB88-vdW and RPBE are single points on those structures. optB88-vdW is close kin to rev-vdW-DF2, so their agreement shows little, and RPBE has no dispersion, so it binds large fragments too weakly. A star marks what is adsorbed. Each fragment is alone in its cell on a clean face, where a film that grows is crowded and rough. Energies are electronic, with no zero-point energy unless they say so. The slab is Mo72N36, with its lowest 72 atoms held, in a cell of 1.08 nm² by 27.5 Å, with a dipole correction. Its k-mesh is 2×2 shifted for structures and 3×3 shifted for energies, which are extrapolated from a Gaussian smearing of 0.2 eV. Each energy had a search for lower electronic states. rev-vdW-DF2's also tested for a magnet, and the other methods have spin only where it found one. Wavenumbers are with the slab held still, so by the reduced mass the stretch of a bond to one of its atoms is too low, by up to about half where that atom is much the lighter. Reactants and products are each at their lowest found, and apart, from runs that aren't among those timed here. Atoms count as bonded within 1.22 times the sum of their covalent radii plus 0.1 Å, and hollows of different stacking aren't told apart.", "search": "The learned potential PET-MAD began 18 scans and 40 guesses with the bonds half made, and refined the lowest, which it also tried at 24 other places. Another learned potential climbed from 32 copies of the lowest tops. DFT tried 3 of the lowest paths, and a lower one may exist. Moves between sites and conformers are taken to be faster than the step. One calculator jumped between all these structures, which is the likely cause of any warning on its trajectory's energy.", "known_errors": ["Against 15 barriers of small molecules on Ru, Rh, Ir and NiAl, derived from measurements (three are those of functionals that match molecular beams, one of them RPBE), the mean absolute error was 0.41 eV (46% of the mean size) in rev-vdW-DF2, 0.50 (55%) in r²SCAN+rVV10, 0.35 (39%) in optB88-vdW and 0.16 (18%) in RPBE. On average rev-vdW-DF2 put the 7 from the gas 0.56 eV (77%) too low, the 5 splittings on the surface 0.29 eV (31%) too low and the 3 recombinations 0.28 eV (22%) too high. In rev-vdW-DF2, 29 differences between them of over 0.2 eV (0.87 on average) were 58% off, and 86% had the right sign. So rev-vdW-DF2 missed our pass mark (0.2 eV and 25%, with differences under 50% off and 85% right in sign). RPBE met it. Trends between faces are barely tested. No measured case had a halogen, a precursor or a large ligand, or was on Mo or a silicide.", "In all 26 whole reactions that were checked against tabulated enthalpies (of metal halides, carbonyls and RuO₄), all four methods put the way from the gaseous precursor to the film too far uphill, by a mean 1.6 to 1.9 eV a molecule (47% to 57% of the mean size). Their spread doesn't show this error, and how it's shared among the steps is unknown.", "A random 162 steps were searched again on PET-MAD alone, about three times as hard and from another seed. In rev-vdW-DF2 its top was over 0.1 eV lower (about 14% of a typical barrier) in 24, and that much higher in 11. Only 10 of the lower ones were converged saddles that lead to the products, and those were at most 0.5 eV lower.", "As a test of the program alone, VASP made r²SCAN+rVV10 single points on the same structures for 1099 steps of smaller fragments without spin. Its barriers differed from our DFT code's by a mean 0.004 eV (0.6% of their mean size), and by at most 0.03."], "outcome": "The top is a saddle that was converged on DFT's forces, with a negative curvature along its mode. DFT relaxations from its two sides gave the structures before and after it. Those could stop at 0.05 eV/Å, so either may be a shelf and no true minimum.", "top_above_the_reactants_eV": {"rev-vdW-DF2": 0.58, "r²SCAN+rVV10": 0.66, "optB88-vdW": 0.55, "RPBE": 0.59, "range": "0.11 eV, 18% of their mean size (0.11 eV without RPBE)"}, "reaction_energy_eV": {"rev-vdW-DF2": 0.31, "r²SCAN+rVV10": 0.39, "optB88-vdW": 0.29, "RPBE": 0.41, "range": "0.12 eV, 34% of their mean size (0.10 eV without RPBE)", "signs": "agree"}, "rates": {"about": "By transition-state theory, at kT/h over the highest in free energy of the top and the two sides, with no tunnelling, diffusion or count of equivalent paths. Where two fragments meet, a constant is per site, and is to be multiplied by both coverages. The adsorbate's atoms vibrate harmonically on a rigid slab, with imaginary modes and those under 50 cm⁻¹ raised to that, which understates the entropy of what is loosely bound.", "°C": [200, 300, 400], "forward": {"rev-vdW-DF2_zero_point_change_to_the_top_eV": -0.04, "rev-vdW-DF2_prefactor_over_the_top_at_300_°C_per_s": "3.1e+12", "log10_rate_constant_per_s": {"rev-vdW-DF2": [6.7, 7.7, 8.4], "r²SCAN+rVV10": [5.8, 7.0, 7.8], "optB88-vdW": [7.0, 8.0, 8.7], "RPBE": [6.5, 7.6, 8.4], "range": [1.2, 1.0, 0.9], "range_without_RPBE": [1.2, 1.0, 0.9]}}, "backward": {"rev-vdW-DF2_zero_point_change_to_the_top_eV": -0.04, "rev-vdW-DF2_prefactor_over_the_top_at_300_°C_per_s": "3.3e+12", "log10_rate_constant_per_s": {"rev-vdW-DF2": [10.0, 10.5, 10.8], "r²SCAN+rVV10": [10.0, 10.4, 10.8], "optB88-vdW": [10.0, 10.5, 10.8], "RPBE": [11.0, 11.3, 11.5], "range": [1.0, 0.9, 0.7], "range_without_RPBE": [0.0, 0.1, 0.0]}}}, "in_rev-vdW-DF2": {"apart": {"Mo(H2O)N*": "Mo to 4 Mo; N to 2 Mo", "MoN*": "Mo to 4 Mo; N to 2 Mo", "H2O*": "O to 1 Mo"}, "along_the_path": {"before": {"eV_against_the_top_on_the_structures_mesh": -0.51, "parting_Mo1–O3_Å": 2.24, "bonded": "Mo to 4 Mo; N to 2 Mo"}, "top": {"eV_against_the_top_on_the_structures_mesh": 0.0, "parting_Mo1–O3_Å": 2.91, "bonded": "Mo to 4 Mo; N to 2 Mo"}, "after": {"eV_against_the_top_on_the_structures_mesh": -0.31, "parting_Mo1–O3_Å": 3.84, "bonded": "Mo to 4 Mo; N to 2 Mo; O to 1 Mo"}}, "at_the_top": {"bonds_to_the_slab_Å": {"Mo1–Mo(s)": [2.42, 2.51, 3.08, 3.21], "N2–Mo(s)": [2.1, 2.1]}, "own_bonds_Å": {"Mo1–N2": 1.83, "O3–H4": 0.98, "O3–H5": 0.99}, "bader_charge_e": -0.57, "bader_charges_e": {"Mo1": 0.69, "N2": -1.17, "O3": -1.17, "H4": 0.55, "H5": 0.53}, "work_function_eV": {"clean": 4.15, "with_it": 3.7}, "d_band_centre_of_the_bonded_atoms_when_clean_eV": -0.3, "largest_move_of_a_slab_atom_Å": 0.23, "wavenumbers_cm-1": "135i 92 109 149 160 184 237 307 423 439 489 709 1503 3309 3601", "structure_Å": "Mo1 0.00 0.00 1.47; N2 0.10 1.82 1.32; O3 -1.33 -2.44 2.35; H4 -1.61 -2.84 3.20; H5 -2.14 -2.02 1.96; Mo(s) -1.43 -0.60 -0.38; Mo(s) 1.49 2.31 -0.19; Mo(s) -1.29 2.26 -0.19; Mo(s) 1.74 -0.61 -0.23"}}, "run_times": ["a search for a fragment's poses with the learned potential PET-MAD (113 atoms): 834 s on 16 vCPUs (AMD EPYC).", "a search for a step's saddles with the learned potential PET-MAD (113 atoms): 3,427 s on 16 vCPUs (Intel Xeon).", "rev-vdW-DF2 search for a saddle and its ends in our DFT code, with the learned potential PET-MAD choosing the steps, 2 runs (113 atoms): 657 to 1,195 s each on 16 vCPUs (AMD EPYC).", "rev-vdW-DF2 relaxation of a slab in our DFT code (108 atoms): 56 s on 16 vCPUs (AMD EPYC).", "rev-vdW-DF2 single point on a slab in our DFT code, with a search for lower electronic states, 3 runs (108 to 113 atoms): 31 to 1,487 s each on 16 vCPUs (AMD EPYC, Intel Xeon).", "r²SCAN+rVV10 single point on a slab in our DFT code, with a search for lower electronic states, 2 runs (108 to 113 atoms): 193 to 227 s each on 16 vCPUs (AMD EPYC).", "optB88-vdW single point on a slab in our DFT code, with a search for lower electronic states, 2 runs (108 to 113 atoms): 95 to 188 s each on 16 vCPUs (Intel Xeon).", "RPBE single point on a slab in our DFT code, with a search for lower electronic states, 2 runs (108 to 113 atoms): 58 to 122 s each on 16 vCPUs (AMD EPYC, Intel Xeon).", "searches for saddles and their ends with a learned potential, and not DFT (113 atoms): 41 s on one shared H100.", "rev-vdW-DF2 force constants of an adsorbate by finite differences in our DFT code (113 atoms): 773 s on 16 vCPUs (Intel Xeon)."]}